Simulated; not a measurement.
{"formula": "BaMg4Au", "space_group": "Pmma", "property": "Bader charges", "method": {"name": "r²SCAN, with Bader's analysis of the density", "program": "our DFT code", "known_error": "In our tests on over 100 crystals, our DFT code's and VASP's mean charges of an element differed by 0.01 e in the median, and by about 0.3 e at most, in perchlorates, where our DFT code's match a calculation with all the electrons."}, "notes": ["Sites are numbered by element in the order of the structure's list, and are given only where an element's atoms differ by 0.05 e or more.", "A Bader charge is not an oxidation state: in a salt it's usually smaller, and in an alloy it also counts how the atoms share the space.", "Our own script averages the atoms' charges, and gives any maximum of the density on a bond between two like atoms of a non-metal or metalloid to those atoms.", "Electrons between the atoms, as in an electride, count as an atom's unless the density has a maximum there.", "The values leave out spin–orbit coupling."], "structure": {"cell": {"a": 8.908, "b": 4.46, "c": 8.22}, "sites": [["Ba", "2e", 0.25, 0, 0.4082], ["Mg", "2a", 0, 0, 0], ["Mg", "2f", 0.25, 0.5, 0.0438], ["Mg", "4j", 0.0688, 0.5, 0.7267], ["Au", "2e", 0.25, 0, 0.8175]], "relaxed_in": "r²SCAN", "starting_structure": "a calculated one from the Alexandria database"}, "values": {"mean_charges_e": {"Ba": 1.05, "Mg": 0.73, "Au": -3.96}, "charges_of_unlike_sites_e": {"Mg1": 1.22, "Mg2": 0.49, "Mg3": 0.6}, "mean_basin_volumes_Å3": {"Ba": 33.1, "Mg": 18.3, "Au": 57.1}}, "ground_state": {"method": "r²SCAN", "program": "our DFT code", "energy_above_hull_meV_per_atom": 15, "magnetic_order": "none"}, "run_times": {"this_property": ["Our DFT code, r²SCAN single point with Bader charges (12 atoms, 270 k-points): 13 s on 16 vCPUs (AMD EPYC)."]}}